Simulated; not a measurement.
{"material": "Zr₅Ge₃ on ZnO(000-1)", "family": "contacts to zinc oxide and gallium oxide", "design": {"semiconductor": "ZnO", "face": "(000-1)", "contact": "Zr5Ge3"}, "name": "Zr₅Ge₃ on ZnO(000-1)", "semiconductor": "ZnO", "semiconductor_face": "(000-1)", "contact": "Zr5Ge3", "contact_structure": "Mn₅Si₃ type", "contact_space_group": "P6_3/mcm", "spin": "none, so any magnetic order is left out", "terminating_element": null, "segregated_element": null, "method": "Periodic cells of alternating semiconductor and contact, each with two interfaces and its own orientation of the contact, which takes the strain. The learned potential PET-MAD chose each cell's endings and arrangement. Our DFT code then relaxed all but the semiconductor's middle in r²SCAN (PAW, 480 eV). A barrier joins r²SCAN's Fermi level to the bulk's HSE06 band edges through the electrostatic potential in that middle, with spin–orbit coupling in the valence edge. It is the named face's, and the interface energy is the mean of that face's and the opposite one's. The interface energy is against the bulk semiconductor and the strained contact, whose strain energy is the learned potential's, at the chemical potentials given, which are in the middle of any range that is left free, and against the pure element for any added atoms. That with no reservoir has each cell at the potentials that favour it least, of those that the two crystals allow. A relaxation has settled once its forces are under 0.12 eV/Å and the next step promises under 0.03 eV, or once they are under 0.35 eV/Å and two steps have gained under 0.03 eV.", "check_against_measurements": {"summary": "This method failed its comparison with measurements on such contacts. Against published electron barriers of 28 contacts on ZnO and β-Ga₂O₃, it was 0.57 eV off (root mean square), and 0.28 eV too low on average. The difference between two contacts was 0.75 eV off, which is worse than the 0.25 eV of predicting none, as it makes barriers vary with the metal far more than measured ones do. Compounds and interface energies are unchecked. That comparison came before the search was made to favour stoichiometric faces, and a rerun of most of its cases was still worse than predicting none. The calculated gaps of ZnO and β-Ga₂O₃ are only 2.50 and 4.19 eV, against a measured 3.35 (as quoted in Allen's thesis, University of Canterbury, 2008) and 4.88 (as quoted by Mock et al., Physical Review B 96, 245205, 2017), so hole barriers are probably too low. So these values are this method's, and aren't known to be a real contact's.", "properties": {}}, "notes": ["on this polar face the barrier is rough, as the potential's slope in the semiconductor's middle is followed in a straight line to the face", "every interface is clean and at 0 K; the search lets the outer 3 to 4 Å of each crystal mix, which for a reactive metal can take up most or all of the contact, as that may be only 11 Å thick", "the search is short and can miss the lowest arrangement, and the barriers have no image lowering or band bending", "the k-mesh is shifted to leave out the zone's centre, so states at a band's very edge aren't sampled; a negative barrier means that the Fermi level lies in the band, and its size is rough", "VASP supplied the band edges' small steps from the k-mesh to the true extrema, and the spin–orbit shift", "in choosing the cells, any more or less O than a stoichiometric face has was priced at whichever end of the semiconductor's range of chemical potentials favours it least", "the search could add or remove outer atoms, so the element that meets the contact needn't be the one that usually ends this face"], "caution": "Some of these results are doubtful; see the notes after them.", "electron_barrier_eV": 0.09, "hole_barrier_eV": 2.41, "hse06_band_gap_eV": 2.5, "interface_energy_J_per_m2": -2.39, "interface_energy_with_no_reservoir_J_per_m2": -0.42, "values_are": "means over the cells", "cells_without_a_result": 0, "barrier_standard_error_eV": 0.27, "barrier_standard_error_is": "from the 0.27 eV by which such a contact's cells usually scatter", "chemical_potentials_against_the_elements_eV": {"Zn": -1.64, "O": -1.64, "Zr": -0.71, "Ge": -1.18}, "cells": [{"contact_face": "(0001)", "contact_strains_percent": [6.0, 6.0], "area_angstrom2": 63.6, "formula": "Ge15O70Zn63Zr31", "electron_barrier_eV": 0.09, "hole_barrier_eV": 2.41, "interface_energy_J_per_m2": -2.39, "rough_electron_barrier_at_the_opposite_face_eV": -0.24, "depth_of_the_deepest_atom_whose_bonding_differs_from_the_bulks_angstrom": 5.4, "k_mesh": [4, 4, 1], "largest_force_eV_per_angstrom": 0.073, "relaxation_settled": true, "thickest_mixed_layer_angstrom": 3.0, "contact_atoms": 46, "contact_atoms_over_3.6_angstrom_from_the_semiconductors": 24, "structure_from_the_learned_potential": {"lattice_angstrom": [[6.478, 5.61, 0.0], [-8.097, 2.805, 0.0], [3.896, 0.798, 40.95]], "species": ["Zr", "Zr", "Ge", "Ge", "Ge", "Zr", "Zr", "O", "Zr", "Zn", "O", "O", "O", "Zr", "Zr", "O", "O", "O", "Zr", "O", "O", "Zr", "Zn", "O", "O", "O", "Zn", "O", "Zn", "O", "Zn", "Zn", "Zn", "O", "O", "Zn", "Zn", "O", "O", "O", "O", "Zn", "O", "Zn", "Zn", "Zn", "Zn", "Zn", "Zn", "Zn", "Zn", "Zn", "Zn", "Zn", "O", "O", "O", "O", "O", "O", "O", "Zn", "Zn", "Zn", "Zn", "Zn", "Zn", "Zn", "O", "O", "O", "O", "O", "O", "O", "Zn", "Zn", "Zn", "Zn", "Zn", "Zn", "Zn", "O", "O", "O", "O", "O", "O", "O", "Zn", "Zn", "Zn", "Zn", "Zn", "Zn", "Zn", "O", "O", "O", "O", "O", "O", "O", "Zn", "Zn", "Zn", "Zn", "Zn", "Zn", "Zn", "O", "O", "O", "O", "O", "O", "O", "Zn", "Zn", "Zn", "Zn", "Zn", "Zn", "Zn", "O", "O", "O", "O", "O", "O", "O", "Zn", "Zn", "Zn", "Zn", "O", "Zr", "O", "O", "O", "Zr", "Zn", "Zr", "O", "Zn", "O", "O", "Zr", "Zn", "Zr", "Zr", "Zr", "Ge", "Ge", "Ge", "Zr", "Zr", "Ge", "Ge", "Ge", "Zr", "Zr", "Zr", "Zr", "Zr", "Ge", "Ge", "Ge", "Zr", "Zr", "Zr", "Zr", "Zr", "Ge", "Ge", "Ge", "Zr", "Zr", "Zr"], "cartesian_positions_angstrom": [[2.224, 2.362, -17.152], [-2.606, 1.415, -16.997], [2.018, 5.0, -16.074], [-3.301, 3.948, -15.944], [0.0, 0.912, -15.982], [-2.904, 6.794, -15.716], [0.469, 7.385, -15.693], [-1.056, 6.122, -15.026], [-0.502, 4.144, -14.811], [-5.681, 4.354, -14.645], [-5.345, 2.519, -13.901], [4.427, 4.028, -13.805], [-1.225, 2.744, -13.377], [2.398, 4.645, -13.433], [-3.349, 2.733, -13.378], [0.386, 4.962, -13.088], [1.625, 2.648, -13.306], [3.019, 6.434, -12.731], [0.203, 1.807, -12.144], [-3.425, 4.427, -12.294], [6.204, 5.454, -11.991], [-3.014, 6.49, -11.875], [-0.007, 5.175, -11.168], [3.21, 4.127, -11.282], [0.012, 3.26, -10.598], [-6.175, 4.084, -10.928], [3.102, 6.376, -10.665], [-1.716, 5.858, -10.473], [-0.421, 7.891, -10.497], [1.08, 6.61, -10.352], [-4.205, 3.824, -10.524], [2.009, 3.055, -10.048], [-1.883, 2.577, -10.02], [-1.497, 8.244, -8.897], [3.24, 5.668, -8.784], [-1.704, 6.332, -8.449], [1.489, 6.553, -8.339], [1.728, 2.831, -8.076], [-5.024, 2.73, -7.476], [-1.73, 2.723, -7.769], [-3.252, 5.589, -7.518], [-1.515, 0.587, -7.808], [-0.064, 5.559, -7.609], [-6.774, 3.629, -7.698], [3.319, 4.029, -7.653], [-0.032, 3.654, -7.871], [-3.512, 3.773, -8.244], [-4.85, 2.742, -5.493], [-3.159, 5.612, -5.52], [-1.677, 2.79, -5.6], [-0.006, 5.689, -5.589], [-0.112, 0.07, -5.692], [1.601, 2.788, -5.32], [3.321, 5.592, -5.618], [-6.496, 3.708, -4.934], [3.251, 3.696, -4.928], [-3.249, 3.74, -4.946], [-1.601, 6.619, -4.932], [-1.662, 1.004, -4.842], [-0.037, 3.76, -5.036], [1.67, 6.477, -4.942], [-6.478, 3.74, -2.929], [3.239, 3.74, -2.929], [-3.239, 3.74, -2.929], [-1.619, 6.545, -2.929], [-1.619, 0.935, -2.929], [0.0, 3.74, -2.929], [1.619, 6.545, -2.929], [-4.858, 2.805, -2.296], [-3.239, 5.61, -2.296], [-1.619, 2.805, -2.296], [0.0, 5.61, -2.296], [0.0, 0.0, -2.296], [1.619, 2.805, -2.296], [3.239, 5.61, -2.296], [-4.858, 2.805, -0.316], [-3.239, 5.61, -0.316], [-1.619, 2.805, -0.316], [0.0, 5.61, -0.316], [0.0, 0.0, -0.316], [1.619, 2.805, -0.316], [3.239, 5.61, -0.316], [-6.478, 3.74, 0.316], [3.239, 3.74, 0.316], [-3.239, 3.74, 0.316], [-1.619, 6.545, 0.316], [-1.619, 0.935, 0.316], [0.0, 3.74, 0.316], [1.619, 6.545, 0.316], [-6.478, 3.74, 2.296], [3.239, 3.74, 2.296], [-3.239, 3.74, 2.296], [-1.619, 6.545, 2.296], [-1.619, 0.935, 2.296], [0.0, 3.74, 2.296], [1.619, 6.545, 2.296], [-4.858, 2.805, 2.929], [-3.239, 5.61, 2.929], [-1.619, 2.805, 2.929], [0.0, 5.61, 2.929], [0.0, 0.0, 2.929], [1.619, 2.805, 2.929], [3.239, 5.61, 2.929], [-4.85, 2.796, 4.906], [-3.231, 5.577, 4.921], [-1.638, 2.795, 4.9], [0.0, 5.621, 4.906], [0.004, -0.006, 4.899], [1.605, 2.808, 4.893], [3.242, 5.623, 4.896], [-6.468, 3.747, 5.521], [3.228, 3.748, 5.471], [-3.237, 3.702, 5.588], [-1.617, 6.546, 5.511], [-1.615, 0.936, 5.564], [-0.023, 3.737, 5.545], [1.625, 6.54, 5.566], [3.306, 3.717, 7.419], [-0.036, 3.783, 7.48], [-6.503, 3.732, 7.474], [-1.53, 0.842, 7.515], [1.636, 6.534, 7.532], [-1.701, 6.586, 7.501], [-3.275, 3.763, 7.581], [-3.256, 5.599, 8.017], [1.606, 2.836, 8.071], [-8.037, 2.806, 8.179], [-0.012, 5.623, 8.132], [3.266, 5.577, 8.162], [-4.87, 2.786, 8.222], [-1.594, 2.73, 8.32], [1.868, 3.364, 9.87], [-0.396, 6.157, 9.967], [-5.673, 2.734, 10.006], [3.544, 5.708, 10.066], [-1.785, 4.731, 10.347], [-1.395, 2.77, 10.35], [-3.085, 7.07, 10.767], [-5.149, 4.57, 10.788], [0.114, 1.68, 11.17], [-3.372, 5.214, 11.614], [1.487, 5.126, 11.604], [-1.736, 8.096, 11.772], [-2.534, 3.091, 12.089], [-3.306, 1.202, 12.246], [3.076, 3.734, 12.458], [-6.21, 2.899, 12.468], [1.678, 2.199, 12.593], [-0.742, 5.624, 12.711], [-1.987, 2.887, 14.158], [-5.58, 2.011, 14.175], [3.311, 4.711, 14.251], [-0.682, 0.408, 14.366], [0.479, 4.515, 14.415], [-4.242, 4.544, 14.472], [-1.94, 6.058, 15.205], [1.275, 2.16, 15.598], [3.542, 3.636, 16.943], [-6.684, 2.324, 16.89], [-1.11, 3.474, 16.92], [1.232, 5.425, 16.997], [-1.522, 0.586, 16.998], [-3.99, 3.426, 17.006], [-1.958, 5.966, 18.241], [1.271, 2.206, 18.326], [-0.474, 0.197, 19.671], [0.403, 4.734, 19.686], [-4.201, 4.526, 19.689], [-1.91, 2.74, 19.68], [3.304, 4.729, 19.663], [-5.663, 1.993, 19.673], [-1.954, 5.958, 21.05], [1.268, 2.207, 21.108], [3.508, 3.625, 22.41], [-6.655, 2.356, 22.441], [-1.1, 3.417, 22.456], [1.217, 5.413, 22.357], [-1.512, 0.532, 22.321], [-3.975, 3.446, 22.331]]}, "structure_relaxed_in_r2scan": {"lattice_angstrom": [[6.478, 5.61, 0.0], [-8.097, 2.805, 0.0], [3.913, 0.834, 40.974]], "species": ["Zr", "Zr", "Ge", "Ge", "Ge", "Zr", "Zr", "O", "Zr", "Zn", "O", "O", "O", "Zr", "Zr", "O", "O", "O", "Zr", "O", "O", "Zr", "Zn", "O", "O", "O", "Zn", "O", "Zn", "O", "Zn", "Zn", "Zn", "O", "O", "Zn", "Zn", "O", "O", "O", "O", "Zn", "O", "Zn", "Zn", "Zn", "Zn", "Zn", "Zn", "Zn", "Zn", "Zn", "Zn", "Zn", "O", "O", "O", "O", "O", "O", "O", "Zn", "Zn", "Zn", "Zn", "Zn", "Zn", "Zn", "O", "O", "O", "O", "O", "O", "O", "Zn", "Zn", "Zn", "Zn", "Zn", "Zn", "Zn", "O", "O", "O", "O", "O", "O", "O", "Zn", "Zn", "Zn", "Zn", "Zn", "Zn", "Zn", "O", "O", "O", "O", "O", "O", "O", "Zn", "Zn", "Zn", "Zn", "Zn", "Zn", "Zn", "O", "O", "O", "O", "O", "O", "O", "Zn", "Zn", "Zn", "Zn", "Zn", "Zn", "Zn", "O", "O", "O", "O", "O", "O", "O", "Zn", "Zn", "Zn", "Zn", "O", "Zr", "O", "O", "O", "Zr", "Zn", "Zr", "O", "Zn", "O", "O", "Zr", "Zn", "Zr", "Zr", "Zr", "Ge", "Ge", "Ge", "Zr", "Zr", "Ge", "Ge", "Ge", "Zr", "Zr", "Zr", "Zr", "Zr", "Ge", "Ge", "Ge", "Zr", "Zr", "Zr", "Zr", "Zr", "Ge", "Ge", "Ge", "Zr", "Zr", "Zr"], "cartesian_positions_angstrom": [[2.196, 2.284, -17.142], [-2.593, 1.342, -17.003], [1.991, 4.946, -16.083], [-3.318, 3.907, -15.986], [0.01, 0.815, -16.041], [-2.882, 6.712, -15.72], [0.483, 7.352, -15.674], [-1.052, 6.145, -14.901], [-0.513, 4.199, -14.831], [-5.529, 4.306, -14.601], [-5.274, 2.442, -13.923], [4.434, 3.971, -13.842], [-1.205, 2.7, -13.493], [2.408, 4.54, -13.414], [-3.268, 2.624, -13.343], [0.404, 4.875, -13.082], [1.628, 2.559, -13.342], [3.031, 6.325, -12.752], [0.184, 1.769, -12.152], [-3.45, 4.384, -12.369], [6.161, 5.434, -12.009], [-3.019, 6.423, -11.899], [0.048, 5.146, -11.167], [3.203, 4.006, -11.334], [-0.004, 3.214, -10.618], [-6.185, 4.009, -11.008], [3.096, 6.491, -10.728], [-1.674, 5.826, -10.516], [-0.458, 7.845, -10.521], [1.076, 6.608, -10.366], [-4.249, 3.775, -10.594], [2.067, 2.956, -10.075], [-1.978, 2.809, -10.134], [-1.507, 8.228, -8.921], [3.326, 5.768, -8.916], [-1.705, 6.322, -8.47], [1.553, 6.546, -8.345], [1.752, 2.856, -8.161], [-5.017, 2.745, -7.502], [-1.702, 2.784, -7.826], [-3.277, 5.648, -7.545], [-1.478, 0.685, -7.901], [-0.048, 5.566, -7.637], [-6.804, 3.64, -7.68], [3.274, 4.151, -7.652], [0.004, 3.666, -7.954], [-3.553, 3.844, -8.288], [-4.837, 2.764, -5.521], [-3.182, 5.634, -5.55], [-1.665, 2.771, -5.631], [-0.01, 5.69, -5.613], [-0.078, 0.111, -5.664], [1.612, 2.796, -5.342], [3.242, 5.579, -5.65], [-6.455, 3.726, -4.881], [3.253, 3.674, -4.868], [-3.219, 3.748, -4.95], [-1.603, 6.636, -4.939], [-1.697, 0.976, -4.861], [-0.038, 3.756, -5.02], [1.632, 6.506, -4.909], [-6.478, 3.74, -2.929], [3.239, 3.74, -2.929], [-3.239, 3.74, -2.929], [-1.619, 6.545, -2.929], [-1.619, 0.935, -2.929], [0.0, 3.74, -2.929], [1.619, 6.545, -2.929], [-4.858, 2.805, -2.296], [-3.239, 5.61, -2.296], [-1.619, 2.805, -2.296], [0.0, 5.61, -2.296], [0.0, 0.0, -2.296], [1.619, 2.805, -2.296], [3.239, 5.61, -2.296], [-4.858, 2.805, -0.316], [-3.239, 5.61, -0.316], [-1.619, 2.805, -0.316], [0.0, 5.61, -0.316], [0.0, 0.0, -0.316], [1.619, 2.805, -0.316], [3.239, 5.61, -0.316], [-6.478, 3.74, 0.316], [3.239, 3.74, 0.316], [-3.239, 3.74, 0.316], [-1.619, 6.545, 0.316], [-1.619, 0.935, 0.316], [0.0, 3.74, 0.316], [1.619, 6.545, 0.316], [-6.478, 3.74, 2.296], [3.239, 3.74, 2.296], [-3.239, 3.74, 2.296], [-1.619, 6.545, 2.296], [-1.619, 0.935, 2.296], [0.0, 3.74, 2.296], [1.619, 6.545, 2.296], [-4.858, 2.805, 2.929], [-3.239, 5.61, 2.929], [-1.619, 2.805, 2.929], [0.0, 5.61, 2.929], [0.0, 0.0, 2.929], [1.619, 2.805, 2.929], [3.239, 5.61, 2.929], [-4.85, 2.804, 4.91], [-3.232, 5.588, 4.929], [-1.64, 2.809, 4.894], [0.002, 5.632, 4.91], [0.01, 0.009, 4.906], [1.608, 2.815, 4.895], [3.239, 5.629, 4.896], [-6.461, 3.758, 5.529], [3.226, 3.756, 5.477], [-3.237, 3.71, 5.586], [-1.617, 6.557, 5.498], [-1.618, 0.95, 5.54], [-0.023, 3.742, 5.538], [1.627, 6.548, 5.566], [3.298, 3.731, 7.439], [-0.029, 3.802, 7.474], [-6.487, 3.752, 7.499], [-1.554, 0.875, 7.497], [1.639, 6.556, 7.545], [-1.695, 6.612, 7.505], [-3.274, 3.769, 7.592], [-3.247, 5.609, 7.986], [1.6, 2.862, 8.102], [-8.056, 2.84, 8.122], [-0.019, 5.64, 8.096], [3.276, 5.598, 8.156], [-4.867, 2.803, 8.235], [-1.596, 2.748, 8.327], [1.826, 3.431, 9.904], [-0.359, 6.164, 9.959], [-5.696, 2.738, 10.04], [3.585, 5.65, 10.078], [-1.713, 4.745, 10.395], [-1.314, 2.793, 10.342], [-3.069, 7.023, 10.721], [-5.154, 4.584, 10.743], [0.149, 1.67, 11.167], [-3.391, 5.184, 11.57], [1.461, 5.199, 11.637], [-1.761, 8.1, 11.745], [-2.485, 3.078, 12.059], [-3.215, 1.195, 12.2], [3.153, 3.694, 12.486], [-6.212, 2.864, 12.405], [1.717, 2.181, 12.576], [-0.81, 5.616, 12.676], [-2.048, 2.826, 14.159], [-5.538, 1.937, 14.073], [3.275, 4.727, 14.226], [-0.669, 0.37, 14.35], [0.452, 4.497, 14.363], [-4.272, 4.473, 14.432], [-1.963, 6.026, 15.187], [1.25, 2.137, 15.551], [3.527, 3.623, 16.9], [-6.686, 2.296, 16.856], [-1.107, 3.444, 16.908], [1.195, 5.384, 16.946], [-1.536, 0.568, 16.994], [-3.979, 3.395, 16.98], [-1.961, 5.936, 18.225], [1.268, 2.169, 18.315], [-0.479, 0.166, 19.672], [0.411, 4.709, 19.667], [-4.21, 4.522, 19.671], [-1.896, 2.721, 19.671], [3.299, 4.717, 19.629], [-5.668, 1.977, 19.639], [-1.942, 5.917, 21.055], [1.247, 2.181, 21.11], [3.525, 3.566, 22.366], [-6.651, 2.334, 22.433], [-1.116, 3.4, 22.459], [1.26, 5.428, 22.373], [-1.551, 0.527, 22.338], [-3.982, 3.384, 22.338]]}}], "notes_on_the_results": {"notes": ["in cell 1 one or more of the contact's atoms have at least four O neighbours, as in their oxide, which the mixed layer's thickness can miss; the barrier is that of this reacted interface", "in cell 1 the two interfaces together hold much more O than the semiconductor's formula gives, as the search could add and remove atoms; a real contact with less O to draw on could have another barrier", "at electron barriers under 0.37 eV the Fermi level is inside r²SCAN's own conduction band, whose electrons may hold the barrier up", "in its cell the two crystals have mixed, so the interface isn't abrupt: the barrier there is that of the mixed layer found, and not of the contact's own crystal and face, and the interface energy includes the heat of that reaction, as far as this thin cell and short search let it go", "the search could add or remove atoms at the chemical potentials given, as if from a reservoir, and the interface energy includes what that gained; had the two crystals been their only source, with pure elements left over, the same cells would give −0.42 J/m², or less if those elements reacted in turn"]}, "run_times": ["structure search with the learned potential PET-MAD (179 atoms): 608 s on 16 vCPUs (Intel Xeon).", "r²SCAN relaxation in our DFT code (179 atoms): 383 s on 16 vCPUs (AMD EPYC).", "r²SCAN single point in our DFT code (179 atoms): 4,972 s on 16 vCPUs (Intel Xeon)."]}